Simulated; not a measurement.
{"formula": "Co13Ni3", "space_group": "Amm2", "property": "plasma frequency and Fermi velocity", "method": {"name": "r²SCAN", "program": "The DFT code and BoltzTraP2 26.3.1", "known_error": "In our tests on 28 metals, its plasma frequencies missed the measured ones by 13% in the median and were mostly too high, most of all in the magnets Fe and FeSn, at 1.7 and 2.6 times the measured."}, "notes": ["The sums over the Fermi surface are at 300 K, without spin–orbit coupling. The plasma frequency is Drude's, unscreened. All electrons are taken to have one mean free path λ, which isn't calculated. Correlations that make electrons heavier are left out.", "These are the figures of the magnetic order that is given, and can change much with that order.", "The remaining notes are on the crystal's structure and ground state.", "r²SCAN puts the magnetic metals Cr, Fe and Co too low in energy beside many of their compounds, so one that has been made can seem unstable, most of all where that element is among its competing phases.", "r²SCAN can give a metal moments that are too large, or that the real one lacks, and can choose the wrong order."], "caution": "Some of these results are doubtful; see the notes after them.", "values": {"plasma_frequency_eV": 6.27, "rms_fermi_velocity_1e5_m_per_s": 4.72, "resistivity_times_mean_free_path_1e-16_ohm_m2": 8.62, "lowest_plasma_frequency_eV": 6.16, "highest_plasma_frequency_eV": 6.34, "resistivity_times_mean_free_path_along_best_axis_1e-16_ohm_m2": 6.92, "resistivity_times_mean_free_path_along_worst_axis_1e-16_ohm_m2": 10.4, "spin_polarisation_of_current_percent": 75}, "structure": {"cell": {"a": 4.94, "b": 8.02, "c": 8.581}, "sites": [["Co", "2a", 0, 0, 0.0022], ["Co", "2a", 0, 0, 0.5021], ["Co", "2b", 0.5, 0, 0.5], ["Co", "4c", 0.2523, 0, 0.2487], ["Co", "4d", 0, 0.2508, 0.1675], ["Co", "4e", 0.5, 0.25, 0.1652], ["Co", "8f", 0.2498, 0.2501, 0.4162], ["Ni", "2b", 0.5, 0, 1], ["Ni", "4c", 0.2508, 0, 0.7508]], "relaxed_in": "r²SCAN", "starting_structure": "a calculated one from the Alexandria database"}, "ground_state": {"method": "r²SCAN", "program": "dft", "energy_above_hull_meV_per_atom": 25, "magnetic_order": "ferromagnetic"}, "notes_on_the_results": {"notes": ["The plasma frequency is 6.34 eV along b, 6.31 along a and 6.16 along c, with a root mean square of 6.27.", "The resistivity times λ is 6.92 × 10⁻¹⁶ Ω m² along b, 9.34 along a and 10.4 along c, with a harmonic mean of 8.62.", "The mean plasma frequency is 5.87 eV for the majority spin and 2.21 eV for the minority spin, which add in squares. In these sums the two spins have 0.13 and 0.59 states per eV and atom, with root-mean-square velocities of 10.5 and 1.83 × 10⁵ m/s. With one relaxation time, the current's spin polarisation is 75%, in favour of the majority spin.", "A check of the slopes at some points suggests that the interpolation makes the plasma frequency about 3% too low."]}, "run_times": {"this_property": ["r²SCAN single point with band energies, 80 runs (16 atoms, 504 k-points, spin-polarised): from 68 s (bands at 84 k-points) to 3.9 min (bands at 221 k-points) on 16 vCPUs, summing to 2.5 h.", "BoltzTraP2, band interpolation and Boltzmann transport, 4 runs (16 atoms): from 52 s (24 bands, 84 irreducible k-points) to 76 s (27 bands, 1,330 irreducible k-points) on 4 vCPUs (Intel Xeon), summing to 4.2 min.", "BoltzTraP2, band interpolation and Boltzmann transport, 2 runs (16 atoms, 27 bands): 91 s (3,744 irreducible k-points) and 7.3 min (10,404 irreducible k-points) on 32 vCPUs (Intel Xeon).", "Together these used 46 vCPU-hours."]}}